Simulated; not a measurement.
{"formula": "Cs3Ac2US6", "space_group": "C2/m", "property": "a calculation that gave no result", "of": {"calculation": "an absorption spectrum", "settings": {"gap": "HSE06", "wavelength": 589, "thickness": 500}}, "method": {"name": "an absorption spectrum, for the crystal as relaxed in r²SCAN+rVV10", "program": "dft"}, "notes": ["The remaining notes are on the crystal's structure and ground state.", "A partly filled 5f shell has several states in r²SCAN, and a calculation can end in one that is up to 0.1 eV per atom above the lowest, with another gap and another ranking of the magnetic orders.", "The ground state's moments on uranium are the spins alone, without the orbital moments that spin–orbit coupling brings. The real moments on uranium, and their order, may be quite different, or they may vanish.", "The ground state's two gaps alone don't show whether spin–orbit coupling has inverted the bands.", "With spin–orbit coupling a gap in r²SCAN+rVV10 is usually too narrow, unless the bands are inverted, so it needn't be nearer the real one than the gap without.", "r²SCAN+rVV10 can choose the wrong magnetic order, or give one to a crystal that really has none."], "caution": "The crystal's structure or ground state is in some doubt; see the notes after the results.", "structure": {"cell": {"a": 7.564, "b": 13.117, "c": 8.437, "beta": 107.46}, "sites": [["Cs", "2a", 0, 0, 0], ["Cs", "4g", 0, 0.3313, 0], ["Ac", "4h", 0, 0.1664, 0.5], ["U", "2d", 0, 0.5, 0.5], ["S", "4i", 0.2445, 0, 0.6925], ["S", "8j", 0.2236, 0.34, 0.6913]], "relaxed_in": "r²SCAN+rVV10", "starting_structure": "a calculated one from the Alexandria database"}, "ground_state": {"method": "r²SCAN+rVV10", "program": "dft", "energy_above_hull_meV_per_atom": 10, "magnetic_order": "antiferromagnetic"}, "notes_on_the_results": {"notes": ["It was stopped before it finished.", "The remaining notes are on the crystal's structure and ground state.", "In r²SCAN+rVV10, a gap as narrow as this crystal's is often half the real one, or less."]}, "run_times": {"this_calculation": ["r²SCAN+rVV10 single point with independent-particle optics, unfinished (24 atoms, 64 k-points, 209 empty bands, spin-polarised): 5.0 h on 16 vCPUs (Intel Xeon)."]}}